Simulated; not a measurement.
{"formula": "MnPtO4", "space_group": "P2_1/c", "property": "effective masses", "method": {"name": "r²SCAN+U without spin–orbit coupling or phonons, as the bare bands' conductivity masses, averaged over each edge's carriers at 300 K", "program": "The DFT code and BoltzTraP2 26.3.1"}, "notes": ["A carrier's mass is the harmonic mean over directions.", "The distance to the next band is the least at one k-point, among the states within 0.1 eV of the edge.", "Spin–orbit coupling on its heavy atoms can change the masses markedly.", "The moments are held in their order, which a real crystal may have lost at 300 K. Another order, even of nearly the same energy, can halve or double a heavy mass.", "These masses can depend strongly on the U, and with the same U two codes differed by a quarter in one of our tests. Real carriers in such a crystal may hop as small polarons, which are left out.", "Coordinates of k are in the reciprocal axes of the conventional cell.", "The remaining notes are on the crystal's structure and ground state.", "In our tests on oxides, the gap in r²SCAN with a U missed measured ones by 0.5 eV on average, and was about as often too wide as too narrow.", "r²SCAN+U can choose the wrong magnetic order, or give one to a crystal that really has none."], "caution": "Some of these results are doubtful; see the notes after them.", "values": {"electron_mass_mₑ": 1.0, "electron_masses_by_direction_mₑ": {"at 18° from c": 0.76, "along b": 0.83, "at 18° from the normal to the bc plane": 2.5}, "electron_density_of_states_mass_mₑ": 1.1, "effective_density_of_conduction_states_at_300_K_per_cm3": 3.1e+19, "conduction_bottom_at": "Γ", "distance_to_the_next_conduction_band_of_its_spin_eV": 0.09, "hole_mass_mₑ": 3.1, "hole_masses_by_direction_mₑ": {"at 14° from [10−1]": 2.2, "at 14° from [101]": 3.4, "along b": 4.5}, "hole_density_of_states_mass_mₑ": 4.7, "effective_density_of_valence_states_at_300_K_per_cm3": 2.5e+20, "valence_top_at": "near k = (0.51, 0.39, −0.43)", "distance_to_the_next_valence_band_of_its_spin_eV": 0.22}, "structure": {"cell": {"a": 5.301, "b": 4.554, "c": 5.313, "beta": 110.84}, "sites": [["Mn", "2a", 0, 0, 0], ["Pt", "2d", 0.5, 0, 0.5], ["O", "4e", 0.1307, 0.1807, 0.3439], ["O", "4e", 0.3518, 0.6549, 0.6247]], "relaxed_in": "r²SCAN+U (U = 1.7 eV on Mn)", "starting_structure": "a calculated one from the Alexandria database"}, "ground_state": {"method": "r²SCAN+U", "program": "dft", "energy_above_hull_meV_per_atom": 6, "magnetic_order": "antiferromagnetic"}, "notes_on_the_results": {"notes": ["HSE06 puts the valence top at zone-boundary point k = (0.5, 0.5, −0.5), so the holes' masses may differ from these.", "The gap of these bands, 0.48 eV, is well under HSE06's, 1.50, but HSE06 can overstate the gaps of such compounds, so either may be the nearer.", "The real crystal may be a metal, without these band edges."], "on_the_method": {"known_error": "We have no test on magnets or on bands as narrow as its holes', whose masses depend strongly on the functional and the U, and whose real carriers often hop as small polarons."}}, "run_times": {"this_property": ["r²SCAN+U single point with band energies, 6 runs (12 atoms, 288 k-points, spin-polarised): from 13 s (bands at 1 k-point) to 29 s (bands at 308 k-points) on 16 vCPUs (AMD EPYC), summing to 2.3 min.", "BoltzTraP2, band interpolation and Boltzmann transport (12 atoms, 8 bands, 781 irreducible k-points): 18 s on 4 vCPUs (Intel Xeon).", "Together these used 39 vCPU-minutes."]}}